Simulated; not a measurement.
{"material": "amorphous Sn₀.₇Si₀.₃O₂ on GaN", "family": "amorphous insulators on GaN and silicon carbide", "design": {"channel": "GaN", "host": "Sn", "guest": "Si", "share": 0.3, "nitrogen": 0}, "what": "one periodic stack of amorphous Sn₀.₇Si₀.₃O₂ and GaN(0001), with two interfaces", "formula": "Ga120Sn28H18N120O89Si12", "method": "Quenched from the melt with the learned potential PET-MAD, and partly relaxed in r²SCAN with the channel's inner planes held. The barriers use this stack's line-up, HSE06 edges for the channel, and dielectric-dependent PBE0 edges for the vibrating glass. The channel is two mirrored halves, whose backs are capped with hydrogen and face each other across a gap.", "check_against_measurements": {"summary": "Barriers for holes were compared with 18 photoemission values from three groups, mostly of simple oxides on GaN. A change of insulator within one group's values was 0.63 eV off, against 1.03 eV for predicting no change, but among the metal oxides alone it was hardly better than predicting no change. Barriers for electrons failed the same check (1.6 eV off, no better than no change), and oxynitrides, the interface's own dipole and the other properties are unchecked.", "properties": {"barrier for holes": {"bar": "missed, with an error in a change of 0.63 eV, where 0.5 was allowed and predicting no change gives 1.03", "least_change_taken_as_resolved": "0.65 eV"}}, "failed": {"barrier for electrons": "an error in a change of 1.63 eV, against a bar of 0.50 and 1.60 for predicting no change"}}, "known_limit": "Against 12 measured cases on GaN and SiC, ten of this method's conduction edges were within about 0.8 eV, as often high as low. MgO's was about 3 eV too low, and that of an oxide of Al and Ti 1.5 eV too high. So a change in the barrier for electrons between insulators was no better than predicting none.", "caveats": ["By our own rule, a cell is partly crystallised if its cations' strongest Bragg peak is over half a perfect crystal's. Glassy ones have 0.15 to 0.4 of it, and some lie between.", "The hybrid's gaps of these glasses can miss those of real films by about 2 eV either way. Silica's is 9.9 eV against a measured 8.9 (Afanas'ev and Stesmans, 2000), and MgO's barriers on GaN are 2.3 eV for holes and 0.1 for electrons, against a measured 1.2 and 2.8 (Supardan and colleagues, 2019)."], "quench_ps": 13.8, "partly_crystallised": false, "strongest_bragg_peak_of_the_cations": 0.236, "barriers_ev": {"electrons": -0.416, "holes": 1.661}, "r2scan_gap_at_one_k_point_ev": 1.839, "largest_force_left_ev_angstrom": 0.033, "structure_from_learned_potential": {"lattice_angstrom": [[9.567, 5.524, 0.0], [-9.567, 5.524, 0.0], [0.0, 0.0, 48.171]], "sites_fractional": [["Ga", 0.9988, 0.4961, 0.5799], ["Ga", 0.1624, 0.8289, 0.5809], ["Ga", 0.0093, 0.0039, 0.5801], ["Ga", 0.1657, 0.3355, 0.5834], ["Ga", 0.3321, 0.6664, 0.5824], ["Ga", 0.3385, 0.169, 0.5839], ["Ga", 0.5018, 0.5019, 0.5849], ["Ga", 0.6775, 0.8373, 0.5851], ["Ga", 0.4992, 0.0023, 0.5853], ["Ga", 0.6706, 0.339, 0.584], ["Ga", 0.8342, 0.6713, 0.5796], ["Ga", 0.8359, 0.1645, 0.5822], ["N", 0.168, 0.6627, 0.5676], ["N", 0.3305, 0.999, 0.5697], ["N", 0.1748, 0.1756, 0.5694], ["N", 0.3348, 0.5006, 0.5707], ["N", 0.5038, 0.835, 0.572], ["N", 0.5035, 0.3368, 0.57], ["N", 0.663, 0.666, 0.5692], ["N", 0.839, 0.0011, 0.5684], ["N", 0.6682, 0.1691, 0.5708], ["N", 0.835, 0.5024, 0.5685], ["N", 0.0016, 0.8342, 0.5668], ["N", 0.0022, 0.3317, 0.5679], ["Ga", 0.1671, 0.6661, 0.5278], ["Ga", 0.3332, 0.0003, 0.5292], ["Ga", 0.1684, 0.1685, 0.5288], ["Ga", 0.3337, 0.4998, 0.5293], ["Ga", 0.5012, 0.8342, 0.53], ["Ga", 0.5006, 0.3342, 0.5294], ["Ga", 0.6651, 0.6666, 0.5289], ["Ga", 0.8336, 0.9997, 0.5285], ["Ga", 0.6667, 0.1672, 0.5296], ["Ga", 0.833, 0.4998, 0.5283], ["Ga", 0.0004, 0.8334, 0.5274], ["Ga", 0.0005, 0.3326, 0.5281], ["N", 0.0, 0.5, 0.5153], ["N", 0.1667, 0.8333, 0.5153], ["N", 0.0, 0.0, 0.5153], ["N", 0.1667, 0.3333, 0.5153], ["N", 0.3333, 0.6667, 0.5153], ["N", 0.3333, 0.1667, 0.5153], ["N", 0.5, 0.5, 0.5153], ["N", 0.6667, 0.8333, 0.5153], ["N", 0.5, 0.0, 0.5153], ["N", 0.6667, 0.3333, 0.5153], ["N", 0.8333, 0.6667, 0.5153], ["N", 0.8333, 0.1667, 0.5153], ["Ga", 0.0, 0.5, 0.4746], ["Ga", 0.1667, 0.8333, 0.4746], ["Ga", 0.0, 0.0, 0.4746], ["Ga", 0.1667, 0.3333, 0.4746], ["Ga", 0.3333, 0.6667, 0.4746], ["Ga", 0.3333, 0.1667, 0.4746], ["Ga", 0.5, 0.5, 0.4746], ["Ga", 0.6667, 0.8333, 0.4746], ["Ga", 0.5, 0.0, 0.4746], ["Ga", 0.6667, 0.3333, 0.4746], ["Ga", 0.8333, 0.6667, 0.4746], ["Ga", 0.8333, 0.1667, 0.4746], ["N", 0.1667, 0.6667, 0.4613], ["N", 0.3333, 1.0, 0.4613], ["N", 0.1667, 0.1667, 0.4613], ["N", 0.3333, 0.5, 0.4613], ["N", 0.5, 0.8333, 0.4613], ["N", 0.5, 0.3333, 0.4613], ["N", 0.6667, 0.6667, 0.4613], ["N", 0.8333, 1.0, 0.4613], ["N", 0.6667, 0.1667, 0.4613], ["N", 0.8333, 0.5, 0.4613], ["N", 0.0, 0.8333, 0.4613], ["N", 1.0, 0.3333, 0.4613], ["Ga", 0.1667, 0.6667, 0.4207], ["Ga", 0.3333, 1.0, 0.4207], ["Ga", 0.1667, 0.1667, 0.4207], ["Ga", 0.3333, 0.5, 0.4207], ["Ga", 0.5, 0.8333, 0.4207], ["Ga", 0.5, 0.3333, 0.4207], ["Ga", 0.6667, 0.6667, 0.4207], ["Ga", 0.8333, 1.0, 0.4207], ["Ga", 0.6667, 0.1667, 0.4207], ["Ga", 0.8333, 0.5, 0.4207], ["Ga", 0.0, 0.8333, 0.4207], ["Ga", 1.0, 0.3333, 0.4207], ["N", 0.0, 0.5, 0.4074], ["N", 0.1667, 0.8333, 0.4074], ["N", 0.0, 0.0, 0.4074], ["N", 0.1667, 0.3333, 0.4074], ["N", 0.3333, 0.6667, 0.4074], ["N", 0.3333, 0.1667, 0.4074], ["N", 0.5, 0.5, 0.4074], ["N", 0.6667, 0.8333, 0.4074], ["N", 0.5, 0.0, 0.4074], ["N", 0.6667, 0.3333, 0.4074], ["N", 0.8333, 0.6667, 0.4074], ["N", 0.8333, 0.1667, 0.4074], ["Ga", 0.0, 0.5, 0.3668], ["Ga", 0.1667, 0.8333, 0.3668], ["Ga", 0.0, 0.0, 0.3668], ["Ga", 0.1667, 0.3333, 0.3668], ["Ga", 0.3333, 0.6667, 0.3668], ["Ga", 0.3333, 0.1667, 0.3668], ["Ga", 0.5, 0.5, 0.3668], ["Ga", 0.6667, 0.8333, 0.3668], ["Ga", 0.5, 0.0, 0.3668], ["Ga", 0.6667, 0.3333, 0.3668], ["Ga", 0.8333, 0.6667, 0.3668], ["Ga", 0.8333, 0.1667, 0.3668], ["N", 0.1667, 0.6667, 0.3535], ["N", 0.3333, 1.0, 0.3535], ["N", 0.1667, 0.1667, 0.3535], ["N", 0.3333, 0.5, 0.3535], ["N", 0.5, 0.8333, 0.3535], ["N", 0.5, 0.3333, 0.3535], ["N", 0.6667, 0.6667, 0.3535], ["N", 0.8333, 1.0, 0.3535], ["N", 0.6667, 0.1667, 0.3535], ["N", 0.8333, 0.5, 0.3535], ["N", 0.0, 0.8333, 0.3535], ["N", 1.0, 0.3333, 0.3535], ["H", 0.3333, 1.0, 0.3323], ["H", 0.1667, 0.1667, 0.3323], ["H", 0.3333, 0.5, 0.3323], ["H", 0.5, 0.8333, 0.3323], ["H", 0.6667, 0.6667, 0.3323], ["H", 0.6667, 0.1667, 0.3323], ["H", 0.8333, 0.5, 0.3323], ["H", 0.0, 0.8333, 0.3323], ["H", 1.0, 0.3333, 0.3323], ["Ga", 0.9984, 0.5021, 0.0012], ["Ga", 0.1617, 0.8324, 0.9987], ["Ga", 0.9963, 0.9986, 0.0015], ["Ga", 0.1688, 0.3337, 0.9999], ["Ga", 0.3276, 0.6625, 0.9975], ["Ga", 0.333, 0.1693, 0.9999], ["Ga", 0.4983, 0.5037, 0.0007], ["Ga", 0.6622, 0.839, 0.0005], ["Ga", 0.4951, 0.001, 0.0006], ["Ga", 0.6614, 0.3339, 0.9997], ["Ga", 0.829, 0.6654, 0.0], ["Ga", 0.8359, 0.1709, 0.0013], ["N", 0.1652, 0.6691, 0.0128], ["N", 0.3281, 0.0005, 0.0128], ["N", 0.1651, 0.1653, 0.0135], ["N", 0.3302, 0.5008, 0.0138], ["N", 0.4925, 0.8312, 0.0128], ["N", 0.497, 0.3345, 0.0138], ["N", 0.6649, 0.6732, 0.0132], ["N", 0.831, 0.0013, 0.014], ["N", 0.6656, 0.168, 0.0129], ["N", 0.8294, 0.4978, 0.0139], ["N", 0.9968, 0.8325, 0.0135], ["N", 0.003, 0.3371, 0.0138], ["Ga", 0.1673, 0.6674, 0.0533], ["Ga", 0.332, 0.9998, 0.0534], ["Ga", 0.1669, 0.1669, 0.0538], ["Ga", 0.3327, 0.5005, 0.0536], ["Ga", 0.4983, 0.8321, 0.0534], ["Ga", 0.4997, 0.3335, 0.0539], ["Ga", 0.6668, 0.6677, 0.0536], ["Ga", 0.833, 0.9998, 0.0542], ["Ga", 0.6666, 0.1672, 0.0536], ["Ga", 0.8328, 0.4996, 0.0539], ["Ga", 0.9999, 0.8328, 0.0537], ["Ga", 0.0011, 0.3342, 0.054], ["N", 0.0, 0.5, 0.0672], ["N", 0.1667, 0.8333, 0.0672], ["N", 0.0, 0.0, 0.0672], ["N", 0.1667, 0.3333, 0.0672], ["N", 0.3333, 0.6667, 0.0672], ["N", 0.3333, 0.1667, 0.0672], ["N", 0.5, 0.5, 0.0672], ["N", 0.6667, 0.8333, 0.0672], ["N", 0.5, 0.0, 0.0672], ["N", 0.6667, 0.3333, 0.0672], ["N", 0.8333, 0.6667, 0.0672], ["N", 0.8333, 0.1667, 0.0672], ["Ga", 0.0, 0.5, 0.1078], ["Ga", 0.1667, 0.8333, 0.1078], ["Ga", 0.0, 0.0, 0.1078], ["Ga", 0.1667, 0.3333, 0.1078], ["Ga", 0.3333, 0.6667, 0.1078], ["Ga", 0.3333, 0.1667, 0.1078], ["Ga", 0.5, 0.5, 0.1078], ["Ga", 0.6667, 0.8333, 0.1078], ["Ga", 0.5, 0.0, 0.1078], ["Ga", 0.6667, 0.3333, 0.1078], ["Ga", 0.8333, 0.6667, 0.1078], ["Ga", 0.8333, 0.1667, 0.1078], ["N", 0.1667, 0.6667, 0.1211], ["N", 0.3333, 1.0, 0.1211], ["N", 0.1667, 0.1667, 0.1211], ["N", 0.3333, 0.5, 0.1211], ["N", 0.5, 0.8333, 0.1211], ["N", 0.5, 0.3333, 0.1211], ["N", 0.6667, 0.6667, 0.1211], ["N", 0.8333, 1.0, 0.1211], ["N", 0.6667, 0.1667, 0.1211], ["N", 0.8333, 0.5, 0.1211], ["N", 0.0, 0.8333, 0.1211], ["N", 1.0, 0.3333, 0.1211], ["Ga", 0.1667, 0.6667, 0.1617], ["Ga", 0.3333, 1.0, 0.1617], ["Ga", 0.1667, 0.1667, 0.1617], ["Ga", 0.3333, 0.5, 0.1617], ["Ga", 0.5, 0.8333, 0.1617], ["Ga", 0.5, 0.3333, 0.1617], ["Ga", 0.6667, 0.6667, 0.1617], ["Ga", 0.8333, 1.0, 0.1617], ["Ga", 0.6667, 0.1667, 0.1617], ["Ga", 0.8333, 0.5, 0.1617], ["Ga", 0.0, 0.8333, 0.1617], ["Ga", 1.0, 0.3333, 0.1617], ["N", 0.0, 0.5, 0.175], ["N", 0.1667, 0.8333, 0.175], ["N", 0.0, 0.0, 0.175], ["N", 0.1667, 0.3333, 0.175], ["N", 0.3333, 0.6667, 0.175], ["N", 0.3333, 0.1667, 0.175], ["N", 0.5, 0.5, 0.175], ["N", 0.6667, 0.8333, 0.175], ["N", 0.5, 0.0, 0.175], ["N", 0.6667, 0.3333, 0.175], ["N", 0.8333, 0.6667, 0.175], ["N", 0.8333, 0.1667, 0.175], ["Ga", 0.0, 0.5, 0.2157], ["Ga", 0.1667, 0.8333, 0.2157], ["Ga", 0.0, 0.0, 0.2157], ["Ga", 0.1667, 0.3333, 0.2157], ["Ga", 0.3333, 0.6667, 0.2157], ["Ga", 0.3333, 0.1667, 0.2157], ["Ga", 0.5, 0.5, 0.2157], ["Ga", 0.6667, 0.8333, 0.2157], ["Ga", 0.5, 0.0, 0.2157], ["Ga", 0.6667, 0.3333, 0.2157], ["Ga", 0.8333, 0.6667, 0.2157], ["Ga", 0.8333, 0.1667, 0.2157], ["N", 0.1667, 0.6667, 0.229], ["N", 0.3333, 1.0, 0.229], ["N", 0.1667, 0.1667, 0.229], ["N", 0.3333, 0.5, 0.229], ["N", 0.5, 0.8333, 0.229], ["N", 0.5, 0.3333, 0.229], ["N", 0.6667, 0.6667, 0.229], ["N", 0.8333, 1.0, 0.229], ["N", 0.6667, 0.1667, 0.229], ["N", 0.8333, 0.5, 0.229], ["N", 0.0, 0.8333, 0.229], ["N", 1.0, 0.3333, 0.229], ["H", 0.3333, 1.0, 0.2501], ["H", 0.1667, 0.1667, 0.2501], ["H", 0.3333, 0.5, 0.2501], ["H", 0.5, 0.8333, 0.2501], ["H", 0.6667, 0.6667, 0.2501], ["H", 0.6667, 0.1667, 0.2501], ["H", 0.8333, 0.5, 0.2501], ["H", 0.0, 0.8333, 0.2501], ["H", 1.0, 0.3333, 0.2501], ["Si", 0.568, 0.9548, 0.9433], ["Si", 0.4546, 0.0581, 0.807], ["O", 0.0424, 0.8649, 0.8085], ["O", 0.9649, 0.759, 0.6643], ["O", 0.9547, 0.6843, 0.9178], ["O", 0.3745, 0.8929, 0.7991], ["O", 0.4375, 0.5285, 0.9085], ["O", 0.4077, 0.5892, 0.7307], ["O", 0.9487, 0.607, 0.8266], ["O", 0.1379, 0.1328, 0.8494], ["Sn", 0.5336, 0.4767, 0.7404], ["Sn", 0.2693, 0.3923, 0.8877], ["O", 0.324, 0.6391, 0.7849], ["Sn", 0.0183, 0.3471, 0.9407], ["O", 0.0716, 0.3937, 0.7382], ["O", 0.7068, 0.6498, 0.7294], ["Sn", 0.8192, 0.4981, 0.9414], ["O", 0.4911, 0.8403, 0.9207], ["O", 0.0116, 0.0523, 0.6648], ["O", 0.6553, 0.4626, 0.9148], ["O", 0.596, 0.8902, 0.7808], ["Si", 0.9557, 0.4999, 0.8481], ["O", 0.1019, 0.949, 0.9161], ["O", 0.2286, 0.4165, 0.8503], ["O", 0.6788, 0.1565, 0.726], ["O", 0.8475, 0.0597, 0.7469], ["O", 0.3475, 0.1, 0.8201], ["Sn", 0.7216, 0.2137, 0.8924], ["O", 0.7615, 0.6734, 0.8151], ["O", 0.9897, 0.0015, 0.9626], ["O", 0.6946, 0.0768, 0.9238], ["Sn", 0.6407, 0.9784, 0.7427], ["O", 0.8435, 0.6904, 0.6173], ["O", 0.4797, 0.6958, 0.6704], ["O", 0.5366, 0.4429, 0.8375], ["O", 0.8628, 0.4627, 0.7027], ["O", 0.7606, 0.8146, 0.6756], ["Si", 0.6275, 0.5163, 0.809], ["O", 0.6821, 0.3942, 0.6212], ["O", 0.7169, 0.5285, 0.6675], ["O", 0.0117, 0.1718, 0.9181], ["O", 0.6422, 0.3443, 0.9615], ["Sn", 0.0967, 0.2588, 0.8274], ["O", 0.5768, 0.2219, 0.6692], ["O", 0.7852, 0.868, 0.9112], ["O", 0.3919, 0.9246, 0.7003], ["O", 0.9627, 0.3163, 0.6669], ["Sn", 0.2715, 0.4739, 0.7603], ["O", 0.8709, 0.1824, 0.9636], ["O", 0.3092, 0.2595, 0.9105], ["Sn", 0.4661, 0.0104, 0.6612], ["O", 0.8624, 0.3637, 0.9179], ["O", 0.4649, 0.0185, 0.6208], ["O", 0.2431, 0.8644, 0.859], ["Sn", 0.8735, 0.7779, 0.8936], ["O", 0.3285, 0.6807, 0.8807], ["O", 0.8, 0.4011, 0.8623], ["O", 0.1671, 0.6708, 0.7117], ["O", 0.5258, 0.1538, 0.7792], ["Sn", 0.784, 0.1893, 0.8267], ["Si", 0.6679, 0.3046, 0.7773], ["Si", 0.4229, 0.8049, 0.7792], ["O", 0.4854, 0.5067, 0.6244], ["O", 0.2821, 0.6316, 0.6223], ["Si", 0.2178, 0.7341, 0.8781], ["O", 0.2842, 0.8058, 0.6591], ["O", 0.9726, 0.377, 0.8322], ["O", 0.2734, 0.0295, 0.6695], ["Sn", 0.8927, 0.8787, 0.6412], ["O", 0.8169, 0.6469, 0.9632], ["O", 0.292, 0.6338, 0.9607], ["Sn", 0.1749, 0.848, 0.6923], ["O", 0.0198, 0.8196, 0.7166], ["O", 0.5458, 0.5263, 0.7825], ["O", 0.4873, 0.0056, 0.9628], ["O", 0.9706, 0.8292, 0.8567], ["O", 0.415, 0.8405, 0.7462], ["O", 0.0682, 0.5925, 0.8711], ["O", 0.7305, 0.6314, 0.8715], ["Sn", 0.3515, 0.6462, 0.9219], ["Si", 0.6279, 0.8416, 0.6768], ["O", 0.6001, 0.8482, 0.7105], ["O", 0.8735, 0.1699, 0.6191], ["Sn", 0.3371, 0.51, 0.6496], ["Si", 0.9193, 0.7375, 0.8258], ["Sn", 0.8704, 0.5579, 0.6407], ["O", 0.0655, 0.995, 0.616], ["O", 0.0545, 0.5859, 0.6579], ["Sn", 0.9464, 0.2349, 0.766], ["O", 0.3602, 0.2102, 0.6218], ["O", 0.6658, 0.9057, 0.9629], ["Si", 0.1113, 0.8149, 0.929], ["O", 0.797, 0.2701, 0.7837], ["O", 0.213, 0.7773, 0.9113], ["Sn", 0.6331, 0.4287, 0.8713], ["O", 0.6274, 0.9726, 0.6631], ["O", 0.9101, 0.1327, 0.8084], ["O", 0.6686, 0.3816, 0.749], ["O", 0.8033, 0.1428, 0.8658], ["Sn", 0.1727, 0.9767, 0.8392], ["O", 0.4869, 0.5139, 0.9637], ["O", 0.3351, 0.1898, 0.9606], ["O", 0.144, 0.3499, 0.6242], ["Sn", 0.3737, 0.7236, 0.7088], ["Sn", 0.8425, 0.0164, 0.9384], ["Sn", 0.1969, 0.1338, 0.6487], ["Sn", 0.0442, 0.4667, 0.697], ["Sn", 0.6638, 0.3068, 0.7083], ["O", 0.6885, 0.4091, 0.8025], ["Sn", 0.1574, 0.1341, 0.9384], ["O", 0.9505, 0.436, 0.6175], ["O", 0.1645, 0.4584, 0.9124], ["O", 0.5296, 0.3743, 0.7048], ["Sn", 0.53, 0.3651, 0.6505], ["O", 0.3372, 0.3345, 0.6647], ["O", 0.1611, 0.3113, 0.9616], ["Si", 0.9789, 0.3139, 0.634], ["O", 0.3363, 0.3427, 0.7511], ["O", 0.1159, 0.7458, 0.6154], ["O", 0.5548, 0.2299, 0.885], ["O", 0.726, 0.8572, 0.6212], ["Si", 0.1856, 0.6911, 0.6373], ["O", 0.1467, 0.8327, 0.961], ["O", 0.2368, 0.5203, 0.6831], ["O", 0.5835, 0.1008, 0.8287], ["Sn", 0.8336, 0.6955, 0.6989], ["O", 0.9798, 0.4855, 0.9625], ["O", 0.129, 0.3335, 0.7879], ["Sn", 0.4835, 0.3767, 0.9387]]}, "structure_after_r2scan": {"lattice_angstrom": [[9.567, 5.524, 0.0], [-9.567, 5.524, 0.0], [0.0, 0.0, 48.171]], "sites_fractional": [["Ga", 0.9991, 0.4934, 0.5797], ["Ga", 0.1623, 0.8262, 0.5815], ["Ga", 0.0092, 0.0012, 0.5803], ["Ga", 0.1658, 0.3332, 0.5828], ["Ga", 0.3325, 0.6646, 0.5823], ["Ga", 0.3387, 0.1668, 0.5839], ["Ga", 0.502, 0.4995, 0.5847], ["Ga", 0.6778, 0.8351, 0.585], ["Ga", 0.4983, 0.9985, 0.5852], ["Ga", 0.67, 0.3364, 0.5837], ["Ga", 0.8338, 0.6685, 0.5796], ["Ga", 0.8356, 0.1616, 0.5818], ["N", 0.1681, 0.6609, 0.5677], ["N", 0.3304, 0.9967, 0.5699], ["N", 0.1749, 0.1729, 0.5696], ["N", 0.3348, 0.4986, 0.5706], ["N", 0.5044, 0.8323, 0.5718], ["N", 0.5031, 0.3345, 0.57], ["N", 0.6633, 0.6638, 0.5692], ["N", 0.8394, 0.9987, 0.5684], ["N", 0.6673, 0.1662, 0.571], ["N", 0.8351, 0.4998, 0.5686], ["N", 0.0018, 0.8317, 0.5671], ["N", 0.0021, 0.3293, 0.5677], ["Ga", 0.1672, 0.6662, 0.5279], ["Ga", 0.333, 0.9999, 0.5292], ["Ga", 0.1684, 0.1682, 0.5288], ["Ga", 0.3338, 0.4997, 0.5292], ["Ga", 0.5013, 0.8338, 0.5299], ["Ga", 0.5004, 0.3339, 0.5293], ["Ga", 0.6652, 0.6664, 0.5289], ["Ga", 0.8337, 0.9993, 0.5285], ["Ga", 0.6663, 0.1666, 0.5296], ["Ga", 0.833, 0.4996, 0.5282], ["Ga", 0.0005, 0.8332, 0.5275], ["Ga", 0.0005, 0.3324, 0.5279], ["N", 0.0, 0.5, 0.5153], ["N", 0.1667, 0.8333, 0.5153], ["N", 0.0, 0.0, 0.5153], ["N", 0.1667, 0.3333, 0.5153], ["N", 0.3333, 0.6667, 0.5153], ["N", 0.3333, 0.1667, 0.5153], ["N", 0.5, 0.5, 0.5153], ["N", 0.6667, 0.8333, 0.5153], ["N", 0.5, 0.0, 0.5153], ["N", 0.6667, 0.3333, 0.5153], ["N", 0.8333, 0.6667, 0.5153], ["N", 0.8333, 0.1667, 0.5153], ["Ga", 0.0, 0.5, 0.4746], ["Ga", 0.1667, 0.8333, 0.4746], ["Ga", 0.0, 0.0, 0.4746], ["Ga", 0.1667, 0.3333, 0.4746], ["Ga", 0.3333, 0.6667, 0.4746], ["Ga", 0.3333, 0.1667, 0.4746], ["Ga", 0.5, 0.5, 0.4746], ["Ga", 0.6667, 0.8333, 0.4746], ["Ga", 0.5, 0.0, 0.4746], ["Ga", 0.6667, 0.3333, 0.4746], ["Ga", 0.8333, 0.6667, 0.4746], ["Ga", 0.8333, 0.1667, 0.4746], ["N", 0.1667, 0.6667, 0.4613], ["N", 0.3333, 1.0, 0.4613], ["N", 0.1667, 0.1667, 0.4613], ["N", 0.3333, 0.5, 0.4613], ["N", 0.5, 0.8333, 0.4613], ["N", 0.5, 0.3333, 0.4613], ["N", 0.6667, 0.6667, 0.4613], ["N", 0.8333, 1.0, 0.4613], ["N", 0.6667, 0.1667, 0.4613], ["N", 0.8333, 0.5, 0.4613], ["N", 0.0, 0.8333, 0.4613], ["N", 1.0, 0.3333, 0.4613], ["Ga", 0.1667, 0.6667, 0.4207], ["Ga", 0.3333, 1.0, 0.4207], ["Ga", 0.1667, 0.1667, 0.4207], ["Ga", 0.3333, 0.5, 0.4207], ["Ga", 0.5, 0.8333, 0.4207], ["Ga", 0.5, 0.3333, 0.4207], ["Ga", 0.6667, 0.6667, 0.4207], ["Ga", 0.8333, 1.0, 0.4207], ["Ga", 0.6667, 0.1667, 0.4207], ["Ga", 0.8333, 0.5, 0.4207], ["Ga", 0.0, 0.8333, 0.4207], ["Ga", 1.0, 0.3333, 0.4207], ["N", 0.0, 0.5, 0.4074], ["N", 0.1667, 0.8333, 0.4074], ["N", 0.0, 0.0, 0.4074], ["N", 0.1667, 0.3333, 0.4074], ["N", 0.3333, 0.6667, 0.4074], ["N", 0.3333, 0.1667, 0.4074], ["N", 0.5, 0.5, 0.4074], ["N", 0.6667, 0.8333, 0.4074], ["N", 0.5, 0.0, 0.4074], ["N", 0.6667, 0.3333, 0.4074], ["N", 0.8333, 0.6667, 0.4074], ["N", 0.8333, 0.1667, 0.4074], ["Ga", 0.0, 0.5, 0.3668], ["Ga", 0.1667, 0.8333, 0.3668], ["Ga", 0.0, 0.0, 0.3668], ["Ga", 0.1667, 0.3333, 0.3668], ["Ga", 0.3333, 0.6667, 0.3668], ["Ga", 0.3333, 0.1667, 0.3668], ["Ga", 0.5, 0.5, 0.3668], ["Ga", 0.6667, 0.8333, 0.3668], ["Ga", 0.5, 0.0, 0.3668], ["Ga", 0.6667, 0.3333, 0.3668], ["Ga", 0.8333, 0.6667, 0.3668], ["Ga", 0.8333, 0.1667, 0.3668], ["N", 0.1667, 0.6667, 0.3535], ["N", 0.3333, 1.0, 0.3535], ["N", 0.1667, 0.1667, 0.3535], ["N", 0.3333, 0.5, 0.3535], ["N", 0.5, 0.8333, 0.3535], ["N", 0.5, 0.3333, 0.3535], ["N", 0.6667, 0.6667, 0.3535], ["N", 0.8333, 1.0, 0.3535], ["N", 0.6667, 0.1667, 0.3535], ["N", 0.8333, 0.5, 0.3535], ["N", 0.0, 0.8333, 0.3535], ["N", 1.0, 0.3333, 0.3535], ["H", 0.3333, 1.0, 0.3323], ["H", 0.1667, 0.1667, 0.3323], ["H", 0.3333, 0.5, 0.3323], ["H", 0.5, 0.8333, 0.3323], ["H", 0.6667, 0.6667, 0.3323], ["H", 0.6667, 0.1667, 0.3323], ["H", 0.8333, 0.5, 0.3323], ["H", 0.0, 0.8333, 0.3323], ["H", 1.0, 0.3333, 0.3323], ["Ga", 0.9987, 0.5023, 0.0012], ["Ga", 0.1619, 0.8316, 0.9978], ["Ga", 0.9985, 0.9996, 0.0006], ["Ga", 0.1691, 0.334, 0.9999], ["Ga", 0.3285, 0.6644, 0.9997], ["Ga", 0.3336, 0.1703, 0.9994], ["Ga", 0.4986, 0.5042, 0.0011], ["Ga", 0.6625, 0.8386, 0.0001], ["Ga", 0.4973, 0.0027, 0.0007], ["Ga", 0.6621, 0.3347, 0.9997], ["Ga", 0.8297, 0.6656, 0.9997], ["Ga", 0.8363, 0.171, 0.0012], ["N", 0.1641, 0.6696, 0.0132], ["N", 0.3285, 0.0006, 0.0121], ["N", 0.166, 0.1657, 0.0132], ["N", 0.3305, 0.5006, 0.0141], ["N", 0.4955, 0.8338, 0.0131], ["N", 0.4974, 0.3346, 0.0136], ["N", 0.6662, 0.6738, 0.013], ["N", 0.832, 0.0009, 0.0133], ["N", 0.6672, 0.1697, 0.013], ["N", 0.83, 0.4987, 0.0137], ["N", 0.9979, 0.8331, 0.0128], ["N", 0.0034, 0.3372, 0.0137], ["Ga", 0.1665, 0.6676, 0.0536], ["Ga", 0.3318, 0.9998, 0.0532], ["Ga", 0.167, 0.1668, 0.0537], ["Ga", 0.3327, 0.5001, 0.054], ["Ga", 0.4992, 0.8329, 0.0537], ["Ga", 0.4996, 0.3333, 0.0539], ["Ga", 0.6671, 0.668, 0.0536], ["Ga", 0.8332, 0.9997, 0.054], ["Ga", 0.6669, 0.1676, 0.0537], ["Ga", 0.8327, 0.4997, 0.0539], ["Ga", 0.0001, 0.833, 0.0534], ["Ga", 0.0012, 0.3343, 0.054], ["N", 0.0, 0.5, 0.0672], ["N", 0.1667, 0.8333, 0.0672], ["N", 0.0, 0.0, 0.0672], ["N", 0.1667, 0.3333, 0.0672], ["N", 0.3333, 0.6667, 0.0672], ["N", 0.3333, 0.1667, 0.0672], ["N", 0.5, 0.5, 0.0672], ["N", 0.6667, 0.8333, 0.0672], ["N", 0.5, 0.0, 0.0672], ["N", 0.6667, 0.3333, 0.0672], ["N", 0.8333, 0.6667, 0.0672], ["N", 0.8333, 0.1667, 0.0672], ["Ga", 0.0, 0.5, 0.1078], ["Ga", 0.1667, 0.8333, 0.1078], ["Ga", 0.0, 0.0, 0.1078], ["Ga", 0.1667, 0.3333, 0.1078], ["Ga", 0.3333, 0.6667, 0.1078], ["Ga", 0.3333, 0.1667, 0.1078], ["Ga", 0.5, 0.5, 0.1078], ["Ga", 0.6667, 0.8333, 0.1078], ["Ga", 0.5, 0.0, 0.1078], ["Ga", 0.6667, 0.3333, 0.1078], ["Ga", 0.8333, 0.6667, 0.1078], ["Ga", 0.8333, 0.1667, 0.1078], ["N", 0.1667, 0.6667, 0.1211], ["N", 0.3333, 1.0, 0.1211], ["N", 0.1667, 0.1667, 0.1211], ["N", 0.3333, 0.5, 0.1211], ["N", 0.5, 0.8333, 0.1211], ["N", 0.5, 0.3333, 0.1211], ["N", 0.6667, 0.6667, 0.1211], ["N", 0.8333, 1.0, 0.1211], ["N", 0.6667, 0.1667, 0.1211], ["N", 0.8333, 0.5, 0.1211], ["N", 0.0, 0.8333, 0.1211], ["N", 1.0, 0.3333, 0.1211], ["Ga", 0.1667, 0.6667, 0.1617], ["Ga", 0.3333, 1.0, 0.1617], ["Ga", 0.1667, 0.1667, 0.1617], ["Ga", 0.3333, 0.5, 0.1617], ["Ga", 0.5, 0.8333, 0.1617], ["Ga", 0.5, 0.3333, 0.1617], ["Ga", 0.6667, 0.6667, 0.1617], ["Ga", 0.8333, 1.0, 0.1617], ["Ga", 0.6667, 0.1667, 0.1617], ["Ga", 0.8333, 0.5, 0.1617], ["Ga", 0.0, 0.8333, 0.1617], ["Ga", 1.0, 0.3333, 0.1617], ["N", 0.0, 0.5, 0.175], ["N", 0.1667, 0.8333, 0.175], ["N", 0.0, 0.0, 0.175], ["N", 0.1667, 0.3333, 0.175], ["N", 0.3333, 0.6667, 0.175], ["N", 0.3333, 0.1667, 0.175], ["N", 0.5, 0.5, 0.175], ["N", 0.6667, 0.8333, 0.175], ["N", 0.5, 0.0, 0.175], ["N", 0.6667, 0.3333, 0.175], ["N", 0.8333, 0.6667, 0.175], ["N", 0.8333, 0.1667, 0.175], ["Ga", 0.0, 0.5, 0.2157], ["Ga", 0.1667, 0.8333, 0.2157], ["Ga", 0.0, 0.0, 0.2157], ["Ga", 0.1667, 0.3333, 0.2157], ["Ga", 0.3333, 0.6667, 0.2157], ["Ga", 0.3333, 0.1667, 0.2157], ["Ga", 0.5, 0.5, 0.2157], ["Ga", 0.6667, 0.8333, 0.2157], ["Ga", 0.5, 0.0, 0.2157], ["Ga", 0.6667, 0.3333, 0.2157], ["Ga", 0.8333, 0.6667, 0.2157], ["Ga", 0.8333, 0.1667, 0.2157], ["N", 0.1667, 0.6667, 0.229], ["N", 0.3333, 1.0, 0.229], ["N", 0.1667, 0.1667, 0.229], ["N", 0.3333, 0.5, 0.229], ["N", 0.5, 0.8333, 0.229], ["N", 0.5, 0.3333, 0.229], ["N", 0.6667, 0.6667, 0.229], ["N", 0.8333, 1.0, 0.229], ["N", 0.6667, 0.1667, 0.229], ["N", 0.8333, 0.5, 0.229], ["N", 0.0, 0.8333, 0.229], ["N", 1.0, 0.3333, 0.229], ["H", 0.3333, 1.0, 0.2501], ["H", 0.1667, 0.1667, 0.2501], ["H", 0.3333, 0.5, 0.2501], ["H", 0.5, 0.8333, 0.2501], ["H", 0.6667, 0.6667, 0.2501], ["H", 0.6667, 0.1667, 0.2501], ["H", 0.8333, 0.5, 0.2501], ["H", 0.0, 0.8333, 0.2501], ["H", 1.0, 0.3333, 0.2501], ["Si", 0.5721, 0.9575, 0.9427], ["Si", 0.4478, 0.0294, 0.8061], ["O", 0.0327, 0.8405, 0.8062], ["O", 0.9654, 0.7506, 0.6643], ["O", 0.951, 0.6912, 0.9161], ["O", 0.369, 0.8635, 0.7991], ["O", 0.4493, 0.5569, 0.9107], ["O", 0.4044, 0.5693, 0.7297], ["O", 0.9456, 0.5848, 0.824], ["O", 0.1229, 0.1018, 0.8463], ["Sn", 0.5274, 0.4555, 0.7384], ["Sn", 0.2894, 0.438, 0.8866], ["O", 0.3227, 0.6129, 0.784], ["Sn", 0.0157, 0.3425, 0.9408], ["O", 0.0685, 0.3735, 0.7379], ["O", 0.7026, 0.6289, 0.7286], ["Sn", 0.8204, 0.4973, 0.941], ["O", 0.4784, 0.8518, 0.9195], ["O", 0.0127, 0.0427, 0.6652], ["O", 0.6558, 0.4596, 0.9138], ["O", 0.5929, 0.8668, 0.7804], ["Si", 0.9482, 0.48, 0.8466], ["O", 0.1289, 0.9628, 0.9156], ["O", 0.2272, 0.397, 0.8492], ["O", 0.6768, 0.1378, 0.726], ["O", 0.8435, 0.0386, 0.747], ["O", 0.339, 0.0718, 0.8181], ["Sn", 0.7225, 0.2086, 0.8921], ["O", 0.7518, 0.6426, 0.8134], ["O", 0.9974, 0.0037, 0.9614], ["O", 0.7005, 0.0724, 0.9227], ["Sn", 0.6368, 0.9589, 0.7427], ["O", 0.8418, 0.6823, 0.6174], ["O", 0.478, 0.6825, 0.67], ["O", 0.5236, 0.4165, 0.8359], ["O", 0.8604, 0.4434, 0.7033], ["O", 0.76, 0.803, 0.6756], ["Si", 0.6153, 0.4871, 0.8074], ["O", 0.6803, 0.3846, 0.6214], ["O", 0.7189, 0.5175, 0.6676], ["O", 0.0111, 0.1722, 0.9177], ["O", 0.6435, 0.3479, 0.9613], ["Sn", 0.0914, 0.2392, 0.8273], ["O", 0.5774, 0.206, 0.6682], ["O", 0.796, 0.8734, 0.9087], ["O", 0.3911, 0.911, 0.7009], ["O", 0.9611, 0.3048, 0.6664], ["Sn", 0.267, 0.4495, 0.759], ["O", 0.8688, 0.1767, 0.9634], ["O", 0.3172, 0.2861, 0.9097], ["Sn", 0.463, 0.9944, 0.6613], ["O", 0.8615, 0.3608, 0.9172], ["O", 0.4525, 0.9854, 0.621], ["O", 0.2326, 0.8423, 0.8579], ["Sn", 0.8479, 0.754, 0.8905], ["O", 0.3197, 0.6602, 0.8803], ["O", 0.7929, 0.3919, 0.8615], ["O", 0.1646, 0.6548, 0.7117], ["O", 0.5216, 0.1217, 0.778], ["Sn", 0.7764, 0.1662, 0.826], ["Si", 0.6589, 0.2767, 0.776], ["Si", 0.4201, 0.7791, 0.7788], ["O", 0.4836, 0.4968, 0.6242], ["O", 0.2797, 0.6236, 0.6221], ["Si", 0.2066, 0.7133, 0.8772], ["O", 0.2808, 0.7908, 0.6601], ["O", 0.9647, 0.3548, 0.8319], ["O", 0.2724, 0.0167, 0.6699], ["Sn", 0.8935, 0.8705, 0.6412], ["O", 0.8185, 0.6465, 0.9626], ["O", 0.2952, 0.6484, 0.963], ["Sn", 0.175, 0.8354, 0.693], ["O", 0.0178, 0.8034, 0.7171], ["O", 0.5364, 0.4998, 0.7808], ["O", 0.5012, 0.0156, 0.963], ["O", 0.9556, 0.7969, 0.8546], ["O", 0.4115, 0.8191, 0.7462], ["O", 0.0605, 0.5707, 0.8698], ["O", 0.6952, 0.6128, 0.8698], ["Sn", 0.3464, 0.657, 0.9248], ["Si", 0.6261, 0.8278, 0.6768], ["O", 0.5971, 0.8297, 0.7106], ["O", 0.8742, 0.1628, 0.6185], ["Sn", 0.3337, 0.4983, 0.6488], ["Si", 0.9109, 0.7117, 0.8232], ["Sn", 0.8696, 0.5486, 0.64], ["O", 0.0666, 0.9882, 0.6161], ["O", 0.0516, 0.5752, 0.658], ["Sn", 0.9438, 0.2147, 0.7654], ["O", 0.3632, 0.1971, 0.6223], ["O", 0.6634, 0.8959, 0.9609], ["Si", 0.1123, 0.8172, 0.9277], ["O", 0.7927, 0.2494, 0.7828], ["O", 0.2012, 0.7574, 0.9104], ["Sn", 0.6202, 0.4105, 0.8703], ["O", 0.6266, 0.9607, 0.6638], ["O", 0.9042, 0.1115, 0.8083], ["O", 0.6557, 0.3542, 0.748], ["O", 0.7963, 0.1302, 0.8655], ["Sn", 0.1625, 0.9513, 0.8368], ["O", 0.489, 0.5178, 0.964], ["O", 0.338, 0.1953, 0.9599], ["O", 0.1439, 0.344, 0.6239], ["Sn", 0.3709, 0.7066, 0.7084], ["Sn", 0.8466, 0.012, 0.938], ["Sn", 0.1979, 0.1221, 0.649], ["Sn", 0.0425, 0.4531, 0.6964], ["Sn", 0.6626, 0.2873, 0.7074], ["O", 0.6739, 0.3775, 0.8015], ["Sn", 0.1654, 0.1422, 0.9361], ["O", 0.9498, 0.4286, 0.6172], ["O", 0.1665, 0.4661, 0.9144], ["O", 0.5276, 0.3549, 0.7027], ["Sn", 0.5295, 0.3535, 0.6511], ["O", 0.3355, 0.3238, 0.6643], ["O", 0.1611, 0.3128, 0.9616], ["Si", 0.9785, 0.3063, 0.6336], ["O", 0.3298, 0.3184, 0.7485], ["O", 0.1142, 0.7388, 0.6159], ["O", 0.5511, 0.2172, 0.8853], ["O", 0.7288, 0.852, 0.6211], ["Si", 0.1831, 0.6814, 0.6375], ["O", 0.1427, 0.8216, 0.9599], ["O", 0.2349, 0.5059, 0.6827], ["O", 0.576, 0.0748, 0.8281], ["Sn", 0.8327, 0.6839, 0.6984], ["O", 0.977, 0.4812, 0.9625], ["O", 0.1269, 0.3085, 0.7873], ["Sn", 0.4865, 0.3828, 0.9388]]}, "definitions": "The barrier for holes is the channel's valence edge less the insulator's, and that for electrons is the insulator's conduction edge less the channel's. By our own rule, the glass's valence edge passes over one filled level for every 20 anions, which in oxides usually puts it 0.2 to 0.7 eV under the highest, and with nitrogen can put it further. Its conduction edge passes over up to as many empty levels that are spread over fewer than ten atoms.", "run_times": ["r²SCAN and HSE06 on the channel's crystal (4 atoms): 11 s on 16 vCPUs (Intel Xeon).", "melt, quench and vibrations of the glass with PET-MAD, 6 runs (111 atoms): 2,125 to 2,832 s each on 4 vCPUs (AMD EPYC).", "r²SCAN relaxation of the glass in the DFT code, 6 runs (111 atoms): 274 to 1,076 s each on 16 vCPUs (AMD EPYC, Intel Xeon).", "levels of the glass in the DFT code, once with HSE06 and twice with dielectric-dependent PBE0, 6 runs (111 atoms): 330 to 627 s each on 16 vCPUs (AMD EPYC, Intel Xeon).", "melt and quench of the insulator on the channel with PET-MAD, 10 runs (297 atoms): 1,332 to 1,778 s each on 16 vCPUs (AMD EPYC).", "r²SCAN relaxation of the stack in the DFT code, 10 runs (387 atoms): 446 to 1,909 s each on 16 vCPUs (AMD EPYC, Intel Xeon)."]}